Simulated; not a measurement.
{"material": "amorphous As₂₂Ge₁₅Se₄₄Te₁₉", "family": "selector and phase-change alloys", "design": {"base": "Se", "second": "As", "second_percent": 22, "third": "Ge", "third_percent": 15, "fourth": "Te", "fourth_percent": 19}, "nominal_atomic_percent": {"As": 22.0, "Ge": 15.0, "Se": 44.0, "Te": 19.0}, "method": "One cell of this glass, which learned potentials quenched from the melt and DFT then relaxed. One cell's values scatter about the glass's. The melts were cooled under a load, which was chosen to bring six trial glasses near their measured densities. So fast a quench leaves more disorder than a real glass has, and the composition may really crystallise or unmix. VASP then calculated the cells in r²SCAN+rVV10 at one k-point, without spin. A cell counts as relaxed if no force is over 0.15 eV/Å. A learned potential proposes how the ions follow a strain or a field, and directions in which it slides are pinned. That can leave one cell's modulus a fifth too high. The moduli are Voigt's averages, an upper bound. Neighbours are counted within 0.4 Å of the sum of their covalent radii but not across four-membered rings, and their means are over the atoms. The mean bond length averages each kind of bond's median. The formation energy is from the elements' crystals and molecules, whose runs had their own cutoff and k-meshes, with no correction. The electrons' responses are plain r²SCAN's. The spectrum is of independent electrons on a finer mesh, with the empty bands raised by HSE06's shift. Tauc's line is fitted where α is 100,000 to 400,000 per cm. The index is at 1550 nm, from that spectrum alone. The index leaves out the defects' absorption, below the Tauc gap or under 0.25 eV in r²SCAN. A nearly gapless cell's index can be a fifth from the others'.", "check_against_measurements": {"summary": "Against measurements on chalcogenide films and glasses, this method's mean error, and its root-mean-square error in a change, were: density 3% low and 4% (32 cases, and 1 with no value); Young's modulus 14% low and 20% (32 cases); index 7% high and 11% (18 cases); dielectric constant κ 4% high and 24% (8 cases, and 2 with no value); Tauc gap 22% low and 29% (27 cases). Over amorphous materials of all sorts, they were 1% high and 2% for 50 bond lengths, and 1% high and 13% for 53 coordination numbers. Between like materials the Tauc gap did no better than predicting no change. There were too few cases to judge dielectric constant κ. No formation energy or thermal conductivity was compared.", "properties": {"density": {"bar": "met", "least_change_taken_as_resolved": "10%"}, "Young's modulus": {"bar": "missed, with an error in a change of 20%, against a bar of 13% and 44% for predicting no change", "least_change_taken_as_resolved": "22%"}, "refractive index": {"bar": "missed, with an error in a change of 11%, against a bar of 3.5% and 22% for predicting no change", "least_change_taken_as_resolved": "13%"}, "mean bond length": {"bar": "missed, with an error in a change of 2.7% among films, against a bar of 2% and 22% for predicting no change", "least_change_taken_as_resolved": "4%"}, "mean coordination number": {"bar": "missed, with an error in a change of 13% (15% among films), against a bar of 10% and 69% for predicting no change", "least_change_taken_as_resolved": "17%"}}, "failed": {"Tauc gap, between like materials": "an error in a change of 29%, against a bar of 9% and 24% for predicting no change"}}, "atoms_in_the_cell": {"As": 22, "Ge": 15, "Se": 44, "Te": 19}, "density_g_per_cm3": 4.602, "youngs_modulus_gpa": 15.394, "mean_coordination": 2.56, "mean_bond_length_angstrom": 2.485, "formation_energy_ev_per_atom": -0.061, "static_dielectric_constant": 13.308, "refractive_index": 3.026, "tauc_gap_ev": 1.202, "bulk_modulus_gpa": 13.133, "shear_modulus_gpa": 5.9, "electronic_dielectric_constant": 8.625, "hse06_gap_between_levels_at_gamma_ev": 1.393, "failures": [], "structure_from_the_learned_potential": {"cubic_cell_side_angstrom": 14.537, "positions_angstrom": {"As": [[8.32, 3.759, 2.236], [0.169, 1.951, 12.069], [7.573, 8.608, 12.457], [2.355, 2.998, 9.494], [5.244, 9.553, 9.266], [0.695, 7.241, 4.275], [11.028, 7.105, 12.974], [5.307, 0.141, 8.264], [4.572, 4.93, 13.07], [5.1, 4.774, 7.559], [13.104, 7.407, 7.16], [9.167, 3.415, 14.328], [2.55, 4.535, 1.936], [14.282, 8.928, 10.139], [11.743, 5.805, 8.544], [7.929, 10.762, 11.247], [4.514, 1.91, 0.656], [13.587, 10.931, 8.808], [1.751, 10.692, 4.435], [6.203, 12.843, 3.468], [4.82, 4.38, 0.951], [7.468, 7.567, 7.281]], "Ge": [[12.763, 0.144, 7.672], [11.539, 2.846, 2.049], [7.129, 8.983, 3.712], [14.431, 1.808, 0.991], [5.263, 1.864, 11.732], [0.89, 13.161, 0.159], [5.671, 1.379, 2.831], [8.328, 6.114, 1.582], [10.458, 2.927, 7.612], [12.606, 0.534, 14.453], [1.9, 6.618, 0.764], [9.074, 14.091, 7.442], [0.707, 11.274, 11.983], [6.938, 11.035, 0.525], [11.431, 11.588, 6.109]], "Se": [[10.169, 3.722, 3.718], [13.081, 12.77, 14.523], [13.107, 11.855, 11.014], [8.084, 5.543, 13.811], [10.924, 8.582, 11.062], [5.132, 7.037, 6.655], [1.564, 0.3, 1.659], [8.604, 1.769, 6.713], [10.896, 14.044, 8.991], [5.164, 12.368, 1.347], [4.372, 0.01, 10.49], [1.848, 13.292, 12.534], [12.369, 1.331, 12.242], [7.283, 13.316, 8.81], [7.693, 0.195, 2.717], [0.421, 3.496, 13.993], [10.206, 5.158, 6.819], [13.68, 2.772, 3.004], [1.838, 11.255, 1.099], [5.821, 9.275, 13.955], [10.391, 7.194, 2.095], [0.428, 7.176, 8.695], [10.71, 0.725, 1.316], [13.996, 5.703, 5.707], [14.028, 6.655, 0.909], [9.313, 12.565, 5.619], [11.434, 4.167, 0.082], [11.305, 10.457, 8.211], [6.377, 1.318, 13.794], [12.01, 9.918, 4.529], [13.099, 13.267, 5.774], [8.386, 10.599, 2.407], [12.565, 2.324, 6.73], [1.334, 8.854, 5.929], [3.162, 5.201, 8.915], [8.711, 8.018, 5.234], [4.414, 14.387, 4.139], [9.941, 7.141, 9.489], [5.61, 11.273, 10.881], [1.854, 10.147, 10.252], [3.304, 3.001, 12.377], [6.384, 7.199, 2.317], [10.64, 3.234, 10.004], [7.206, 9.86, 7.867]], "Te": [[6.815, 3.48, 10.453], [6.095, 3.593, 4.178], [2.793, 6.831, 12.886], [0.378, 9.646, 14.07], [8.867, 1.648, 10.798], [0.32, 14.506, 9.218], [3.079, 8.475, 2.217], [3.692, 3.526, 5.663], [4.977, 9.932, 4.653], [1.812, 1.42, 7.322], [3.238, 6.202, 3.944], [13.688, 7.035, 12.916], [8.499, 12.218, 13.331], [1.72, 12.457, 6.465], [0.05, 3.935, 10.335], [6.06, 7.433, 10.682], [13.949, 10.934, 3.17], [10.415, 8.933, 0.237], [4.427, 12.349, 7.249]]}}, "structure_relaxed_by_dft": {"cubic_cell_side_angstrom": 14.607, "positions_angstrom": {"As": [[8.345, 3.749, 2.343], [0.154, 2.02, 12.08], [7.501, 8.518, 12.552], [2.314, 3.003, 9.542], [5.249, 9.643, 9.254], [0.656, 7.371, 4.24], [11.063, 7.064, 13.004], [5.464, 0.068, 8.347], [4.578, 4.909, 13.143], [5.049, 4.736, 7.539], [13.095, 7.576, 7.139], [9.159, 3.322, 14.514], [2.603, 4.561, 1.934], [14.322, 8.819, 10.128], [11.713, 5.981, 8.547], [7.999, 10.624, 11.283], [4.62, 2.031, 0.691], [13.653, 10.887, 8.857], [1.803, 10.816, 4.439], [6.209, 12.939, 3.466], [4.903, 4.511, 0.987], [7.461, 7.569, 7.311]], "Ge": [[12.861, 0.215, 7.771], [11.608, 2.794, 2.095], [7.211, 9.041, 3.736], [14.5, 1.82, 0.904], [5.205, 1.79, 11.795], [0.917, 13.186, 0.063], [5.748, 1.445, 2.861], [8.456, 6.112, 1.682], [10.5, 2.973, 7.766], [12.683, 0.518, 14.469], [1.91, 6.652, 0.772], [9.17, 14.245, 7.547], [0.736, 11.196, 12.027], [6.976, 11.062, 0.513], [11.548, 11.777, 6.164]], "Se": [[10.183, 3.49, 3.822], [13.173, 12.817, 14.554], [13.182, 11.728, 11.099], [8.134, 5.476, 13.977], [11.022, 8.62, 11.131], [5.1, 7.049, 6.725], [1.646, 0.333, 1.442], [8.583, 1.868, 6.937], [10.974, 14.268, 9.103], [5.265, 12.504, 1.281], [4.414, 14.515, 10.55], [1.87, 13.235, 12.489], [12.428, 1.31, 12.255], [7.43, 13.329, 8.904], [7.765, 0.23, 2.925], [0.307, 3.565, 13.997], [10.254, 5.163, 6.837], [13.787, 2.709, 2.977], [1.858, 11.313, 1.071], [5.784, 9.327, 14.043], [10.5, 7.249, 2.166], [0.395, 7.124, 8.565], [10.783, 0.694, 1.272], [13.764, 5.92, 5.53], [14.079, 6.615, 0.925], [9.476, 12.831, 5.636], [11.411, 4.183, 0.189], [11.327, 10.63, 8.254], [6.407, 1.324, 13.848], [12.114, 10.118, 4.559], [13.279, 13.385, 5.904], [8.446, 10.673, 2.406], [12.604, 2.388, 6.837], [1.31, 8.965, 5.912], [3.222, 5.198, 9.028], [8.754, 8.05, 5.303], [4.387, 14.501, 4.039], [9.916, 7.293, 9.535], [5.726, 11.29, 10.908], [1.86, 9.961, 10.338], [3.269, 2.949, 12.532], [6.508, 7.265, 2.32], [10.62, 3.429, 10.14], [7.221, 9.877, 7.843]], "Te": [[6.719, 3.344, 10.379], [6.046, 3.675, 4.217], [2.842, 6.829, 12.964], [0.369, 9.669, 14.176], [8.928, 1.839, 11.088], [0.37, 0.011, 9.256], [3.114, 8.507, 2.212], [3.571, 3.536, 5.636], [5.007, 9.933, 4.613], [1.874, 1.475, 7.338], [3.209, 6.26, 3.95], [13.731, 7.013, 13.026], [8.576, 12.132, 13.326], [1.86, 12.524, 6.509], [0.004, 3.994, 10.335], [5.977, 7.482, 10.689], [14.053, 11.099, 3.182], [10.384, 8.868, 0.216], [4.634, 12.414, 7.177]]}}, "run_times": ["melt and quench on a learned NEP in LAMMPS, and an anneal on PET-MAD-S 1.6, 6 runs (100 atoms): 754 to 1,380 s each on 4 vCPUs (AMD EPYC).", "r²SCAN+rVV10 relaxation in VASP, 6 runs (100 atoms): 499 to 1,626 s each on 16 vCPUs (AMD EPYC).", "r²SCAN response to a field in VASP, 4 runs (100 atoms): 1,269 to 2,968 s each on 16 vCPUs (AMD EPYC, Intel Xeon).", "r²SCAN+rVV10 force constants in VASP, 4 runs (100 atoms): 505 to 606 s each on 16 vCPUs (AMD EPYC, Intel Xeon).", "r²SCAN+rVV10 elastic constants in VASP, 6 runs (100 atoms): 985 to 1,586 s each on 16 vCPUs (AMD EPYC, Intel Xeon).", "HSE06 levels in VASP, 4 runs (100 atoms): 171 to 206 s each on 16 vCPUs (AMD EPYC, Intel Xeon).", "r²SCAN optical spectrum in VASP, 4 runs (100 atoms): 473 to 703 s each on 16 vCPUs (AMD EPYC, Intel Xeon)."]}